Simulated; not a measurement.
{"formula": "C18H30CoN8O10", "space_group": "P-1", "property": "magnetic ground state among collinear orders", "method": {"name": "r²SCAN+rVV10", "program": "dft", "known_error": "On insulators without a U in our tests, it told rightly whether a magnet has a net moment or is an antiferromagnet in 124 of 135, missed measured ordered moments by 0.4 μB on average, and gave an order to 9 of 22 that really have none. Its competing phases and elements may have used any of our builds. Put on one zero, their energies agreed within 0.13 meV per atom in nine of ten, but about one magnetic run in fifty ended in another state."}, "notes": ["The moments are spins alone, and a site's is that within a sphere whose radius is about 0.4 of its atom's shortest bond.", "Without a U, the gap in r²SCAN+rVV10 of a compound with moments on an open d shell can be several times too narrow."], "caution": "Some of these results are doubtful; see the notes after them.", "structure": {"cell": {"a": 7.74, "b": 8.722, "c": 9.939, "alpha": 66.25, "beta": 70.4, "gamma": 81.76}, "sites": [["Co", "1a", 0, 0, 0], ["C", "2i", 0.0661, 0.3901, 0.169], ["C", "2i", 0.1042, 0.5347, 0.7881], ["C", "2i", 0.1092, 0.3614, 0.8286], ["C", "2i", 0.2021, 0.6607, 0.0494], ["C", "2i", 0.2045, 0.968, 0.3927], ["C", "2i", 0.2209, 0.4891, 0.0888], ["C", "2i", 0.2547, 0.3963, 0.4473], ["C", "2i", 0.2696, 0.6344, 0.7097], ["C", "2i", 0.4044, 0.9663, 0.3037], ["O", "2i", 0.1222, 0.2973, 0.5215], ["O", "2i", 0.1345, 0.0168, 0.7737], ["O", "2i", 0.252, 0.0296, 0.0195], ["O", "2i", 0.4515, 0.8782, 0.2213], ["O", "2i", 0.4851, 0.9485, 0.6868], ["N", "2i", 0.0389, 0.7347, 0.0897], ["N", "2i", 0.2371, 0.5614, 0.4054], ["N", "2i", 0.4276, 0.3305, 0.4073], ["N", "2i", 0.4267, 0.5669, 0.6682], ["H", "2i", 0.0749, 0.2565, 0.1952], ["H", "2i", 0.1245, 0.1206, 0.6866], ["H", "2i", 0.1084, 0.6109, 0.4335], ["H", "2i", 0.1218, 0.0017, 0.3149], ["H", "2i", 0.1623, 0.8419, 0.476], ["H", "2i", 0.1754, 0.054, 0.4523], ["H", "2i", 0.2389, 0.299, 0.7964], ["H", "2i", 0.2686, 0.9891, 0.7482], ["H", "2i", 0.2541, 0.7678, 0.6883], ["H", "2i", 0.3038, 0.9536, 0.1007], ["H", "2i", 0.3185, 0.7438, 0.9818], ["H", "2i", 0.3545, 0.4341, 0.0527], ["H", "2i", 0.3464, 0.6381, 0.3408], ["H", "2i", 0.359, 0.0678, 0.9239], ["H", "2i", 0.44, 0.21, 0.4106]], "relaxed_in": "r²SCAN+rVV10", "starting_structure": "a measured one from the Crystallography Open Database"}, "values": {"magnetic_order": "ferromagnetic", "kind_of_order_is_decided_in_this_method": false, "net_moment_μB_per_formula_unit": 3.0, "magnetisation_T": 0.06, "site_moments_μB": {"Co": 2.6}}, "ground_state": {"method": "r²SCAN+rVV10", "program": "dft", "energy_above_hull_meV_per_atom": 156}, "notes_on_the_results": {"notes": ["Its volume ends 5% smaller than in the measured structure from which it began. The calculation leaves out thermal and zero-point expansion.", "The magnetic order is undecided, since the lowest states are too close to rank with confidence. One of them has opposed spins and no net moment, and the values are for another. The spins lie 7.7 Å or more apart and hardly couple, so they would be paramagnetic at all but the lowest temperatures.", "This is the lowest state found from nine collinear starts. With the full k-points, and relaxed only where that promised a gain, the best other state, in which the share of Co–Co pairs that are opposed is all at 7.74 Å, all at 8.72 Å and all at 9.94 Å, lies within 0.1 meV per Co of it.", "Other spin states of Co were relaxed from the one that is given, of a net 3 μB per Co, with any net moment held. They kept its symmetry, so another distortion could lower them. The state of 1 μB lies 341 meV per Co higher."]}}